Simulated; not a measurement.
{"formula": "SmHP4O12", "space_group": "P-1", "property": "relaxed structure and formation energy", "method": {"name": "r²SCAN", "program": "our DFT code", "known_error": "On compounds of trivalent lanthanides with 4f in the core in our tests, it missed measured volumes by 1.5% and five formation enthalpies by 0.1 eV per atom on average. Its competing phases and elements may have used any of our builds. Put on one zero, their energies agreed within 0.13 meV per atom in nine of ten, but about one magnetic run in fifty ended in another state."}, "notes": ["The hull is built from a list of measured and predicted phases of these elements, in the same method. Most of those were relaxed by a learned potential and then loosely by DFT, which in a few left the potential's cell as it was.", "A label such as P1 counts that element's sites, in the structure's order.", "Our list of phases has no other structure of this formula, so none was compared.", "Sm is calculated as trivalent, with its 4f electrons held in the core, so their moment and levels are left out. Its PAW file is pslibrary's, regenerated with an added f projector that was set by agreement with VASP.", "Holding 4f in the core leaves false steps in formation energy from one lanthanide to the next. In our tests against measurement, and relative to La₂O₃, the sesquioxides in plain r²SCAN are bound too weakly by 0.4 eV for each Pr, 0.25 for Nd and 0.1 for Sm, and too strongly by up to 0.1 for Tb to Er and 0.2 for Tm. Gd's and Lu's, with 4f in the valence, are 0.15 and 0.2 too weak on that scale. The steps are smaller in alloys. The energy above the hull mostly cancels these steps. A frozen 4f shell overstates the lanthanides' contraction. In our r²SCAN tests against measured cells, insulators' volumes were typically 2% too large with Pr or Nd and 1 to 2% too small with Dy to Tm, against 0.5% too large with Y, La or Lu. Sm's empty 4f level may really lie below the conduction band, and narrow the gap.", "The gap in r²SCAN is usually too narrow, unless a real 4f level lies inside it."], "structure": {"cell": {"a": 7.167, "b": 8.609, "c": 8.88, "alpha": 99.06, "beta": 112.3, "gamma": 106.53}, "sites": [["Sm", "2i", 0.0925, 0.2651, 0.2592], ["H", "2i", 0.4909, 0.8611, 0.7508], ["P", "2i", 0.0714, 0.3799, 0.6569], ["P", "2i", 0.2089, 0.1874, 0.8936], ["P", "2i", 0.3872, 0.7132, 0.4198], ["P", "2i", 0.4249, 0.8706, 0.1522], ["O", "2i", 0.055, 0.0222, 0.7619], ["O", "2i", 0.0979, 0.5616, 0.6972], ["O", "2i", 0.1614, 0.3435, 0.8373], ["O", "2i", 0.1665, 0.3149, 0.5505], ["O", "2i", 0.1818, 0.742, 0.4304], ["O", "2i", 0.1937, 0.8024, 0.0262], ["O", "2i", 0.2364, 0.2116, 0.0706], ["O", "2i", 0.3219, 0.5416, 0.3058], ["O", "2i", 0.4387, 0.2304, 0.4011], ["O", "2i", 0.4449, 0.9387, 0.8116], ["O", "2i", 0.4487, 0.2276, 0.9039], ["O", "2i", 0.4605, 0.8559, 0.3349]], "relaxed_in": "r²SCAN", "before_relaxation": {"source": "a calculated one from the Materials Project", "space_group": "P-1", "cell": {"a": 7.136, "b": 8.582, "c": 8.859, "alpha": 99.11, "beta": 112.21, "gamma": 106.66}, "sites": [["Sm", "2i", 0.0924, 0.264, 0.2588], ["H", "2i", 0.4878, 0.8579, 0.7464], ["P", "2i", 0.0754, 0.382, 0.6577], ["P", "2i", 0.2109, 0.1892, 0.894], ["P", "2i", 0.3853, 0.7139, 0.4199], ["P", "2i", 0.4243, 0.8721, 0.153], ["O", "2i", 0.0544, 0.0241, 0.762], ["O", "2i", 0.101, 0.5637, 0.6972], ["O", "2i", 0.1659, 0.346, 0.8378], ["O", "2i", 0.1706, 0.317, 0.5512], ["O", "2i", 0.1781, 0.7408, 0.4289], ["O", "2i", 0.1928, 0.8037, 0.0269], ["O", "2i", 0.2386, 0.2137, 0.0709], ["O", "2i", 0.3214, 0.5421, 0.3063], ["O", "2i", 0.4415, 0.2293, 0.4003], ["O", "2i", 0.4444, 0.9372, 0.8101], ["O", "2i", 0.4497, 0.2268, 0.9029], ["O", "2i", 0.4586, 0.8564, 0.3351]]}}, "values": {"formation_energy_eV_per_atom": -2.497, "energy_above_hull_meV_per_atom": 0, "band_gap_eV": 6.73, "gap_is_direct": false, "least_direct_gap_eV": 6.8, "density_g_per_cm3": 3.35, "volume_Å3_per_atom": 12.88, "magnetic_order_without_4f_moments": "none", "dimensions_of_bonding": 3, "is_polar": false, "nearest_neighbours_Å": {"H–O": 1.0, "P–O": 1.47, "Sm–O": 2.33}, "neighbours": {"Sm": "7 O at 2.33 to 2.45 Å", "H": "1 O at 1.00 Å, facing 1 O at 1.76 Å (O–H···O 160°)", "P1, P2, P3 and P4": "4 O at 1.47 to 1.62 Å", "O1, O2, O4, O6, O7, O8 and O9": "1 P at 1.47 to 1.49 Å and 1 Sm at 2.33 to 2.45 Å", "O3, O5, O11 and O12": "2 P at 1.56 to 1.62 Å (132 to 139° apart)", "O10": "1 H at 1.00 Å and 1 P at 1.55 Å"}, "lowest_mixture_of_other_formulas": [{"formula": "SmP3O9", "space_group": "C222_1", "share_of_atoms": 0.722, "formation_energy_eV_per_atom": -2.722, "structure_is_from": "the Materials Project"}, {"formula": "HPO3", "space_group": "Pbcm", "share_of_atoms": 0.278, "formation_energy_eV_per_atom": -1.88, "structure_is_from": "our own calculations"}], "energy_above_that_mixture_meV_per_atom": -9}, "measured": ["Measured at an unlisted temperature: a = 7.127 Å, b = 8.596 Å, c = 8.890 Å, α = 98.83°, β = 112.46° and γ = 107.36° (Zhurnal Neorganicheskoi Khimii 48, 208, 2003; COD 1538455). The relaxed volume is 1.3% larger. Only the cell is compared, since that entry's coordinates are uncertain.", "Measured: volume 12.72 Å³/atom (diffraction)."], "notes_on_the_results": {"notes": ["DFT reaches this structure both by itself and after a learned potential has taken the relaxation's first steps. No distortion of lower symmetry was looked for, except any that an order of spins or orbitals brings, so the crystal may be unstable against one.", "Through its 7 O, Sm shares corners with 7 P. Through their 4 O, P1 to P3 each share corners with 2 Sm and 2 P (P–O–P 132 to 139°). Through its 4 O, P4 shares corners with 1 Sm and 2 P (P–O–P 138 to 139°).", "The formation energy is relative to rhombohedral Sm, H₂ molecules, black P (measured enthalpies usually start from red P or else from white P, which lies higher) and O₂ molecules.", "The relaxed crystal is itself among the listed phases, one from the Materials Project, and the Materials Project or the COD lists a sample in its space group.", "No moments survive from a start with parallel spins.", "The band gap is indirect, from the zone-boundary point k = (0.5, −0.5, 0) to Γ. The least direct gap lies at Γ. Here k is in the reciprocal axes of the conventional cell."]}, "run_times": {"relaxation_and_ground_state": ["The learned potential PET-OMat, first guess at the structure, which DFT may not use (36 atoms): 22 s on 4 vCPUs (AMD EPYC).", "Our DFT code, r²SCAN single point, 3 runs (36 atoms): from 13 s (24 k-points, spin-polarised) to 20 s (96 k-points) on 16 vCPUs (AMD EPYC), summing to 48 s.", "Our DFT code, r²SCAN relaxation, 2 runs (36 atoms): 14 s (18 k-points, 7 steps) and 24 s (24 k-points, 11 steps) on 16 vCPUs (AMD EPYC).", "Our DFT code, r²SCAN single point with band energies, 2 runs (36 atoms, 24 k-points): 17 s (bands at 37 k-points) and 30 s (bands at 107 k-points) on 16 vCPUs (AMD EPYC).", "Together these used 37 vCPU-minutes."]}}